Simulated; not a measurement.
{"step": "SiF3* → SiF2* + F*", "face": "Mo₃Si(110)", "about": "Part of a network of reactions for the thermal atomic layer deposition of Mo3Si on itself. The slab was cut from the crystal at rev-vdW-DF2's lattice (a = 4.891 Å), and is 6.7 Å thick, with its lowest 44% of atoms held and Si outermost. In rev-vdW-DF2 it had the lowest surface energy of 15 endings of 5 low-index faces that aren't polar, each in its smallest cell, at chemical potentials midway between those of the film's equilibria with its two neighbouring solids. In rev-vdW-DF2's tests of this slab with Cl, CO and an adatom, a finer k-mesh than the energies' moved an energy of adsorption by up to 0.008 eV (0.5%), a wider cell (where the site was the same) by 0.005 eV (0.3%), and more held layers by 0.05 eV (3.1%), where the percentages are of those energies' mean size.", "method": "Plane-wave PAW DFT in our DFT code. rev-vdW-DF2 made the structures and vibrations, from starts that learned potentials proposed, and r²SCAN+rVV10, optB88-vdW and RPBE are single points on those structures. optB88-vdW is close kin to rev-vdW-DF2, so their agreement shows little, and RPBE has no dispersion, so it binds large fragments too weakly. A star marks what is adsorbed. Each fragment is alone in its cell on a clean face, where a film that grows is crowded and rough. Energies are electronic, with no zero-point energy unless they say so. The slab is Mo48Si24, with its lowest 32 atoms held, in a cell of 1.35 nm² by 22.5 Å, with a dipole correction. Its k-mesh is 2×2 shifted for structures and 3×3 shifted for energies, which are extrapolated from a Gaussian smearing of 0.2 eV. Each energy had a search for lower electronic states. rev-vdW-DF2's also tested for a magnet, and the other methods have spin only where it found one. Wavenumbers are with the slab held still, so by the reduced mass the stretch of a bond to one of its atoms is too low, by up to about half where that atom is much the lighter. Reactants and products are each at their lowest found, and apart, from runs that aren't among those timed here. Atoms count as bonded within 1.22 times the sum of their covalent radii plus 0.1 Å, and hollows of different stacking aren't told apart.", "search": "The learned potential PET-MAD began 18 scans and 40 guesses with the bonds half made, and refined the lowest, which it also tried at 24 other places. Another learned potential climbed from 32 copies of the lowest tops. DFT tried 4 of the lowest paths, and a lower one may exist. Moves between sites and conformers are taken to be faster than the step. One calculator jumped between all these structures, which is the likely cause of any warning on its trajectory's energy.", "known_errors": ["Against 15 barriers of small molecules on Ru, Rh, Ir and NiAl, derived from measurements (three are those of functionals that match molecular beams, one of them RPBE), the mean absolute error was 0.41 eV (46% of the mean size) in rev-vdW-DF2, 0.50 (55%) in r²SCAN+rVV10, 0.35 (39%) in optB88-vdW and 0.16 (18%) in RPBE. On average rev-vdW-DF2 put the 7 from the gas 0.56 eV (77%) too low, the 5 splittings on the surface 0.29 eV (31%) too low and the 3 recombinations 0.28 eV (22%) too high. In rev-vdW-DF2, 29 differences between them of over 0.2 eV (0.87 on average) were 58% off, and 86% had the right sign. So rev-vdW-DF2 missed our pass mark (0.2 eV and 25%, with differences under 50% off and 85% right in sign). RPBE met it. Trends between faces are barely tested. No measured case had a halogen, a precursor or a large ligand, or was on Mo or a silicide.", "A random 162 steps were searched again on PET-MAD alone, about three times as hard and from another seed. In rev-vdW-DF2 its top was over 0.1 eV lower (about 14% of a typical barrier) in 24, and that much higher in 11. Only 10 of the lower ones were converged saddles that lead to the products, and those were at most 0.5 eV lower.", "As a test of the program alone, VASP made r²SCAN+rVV10 single points on the same structures for 1099 steps of smaller fragments without spin. Its barriers differed from our DFT code's by a mean 0.004 eV (0.6% of their mean size), and by at most 0.03."], "outcome": "The top is a saddle that was converged on DFT's forces, with a negative curvature along its mode. DFT relaxations from its two sides gave the structures before and after it. Those could stop at 0.05 eV/Å, so either may be a shelf and no true minimum.", "top_above_the_reactants_eV": {"rev-vdW-DF2": 0.44, "r²SCAN+rVV10": 0.52, "optB88-vdW": 0.48, "RPBE": 0.49, "range": "0.08 eV, 17% of their mean size (0.08 eV without RPBE)"}, "reaction_energy_eV": {"rev-vdW-DF2": 0.35, "r²SCAN+rVV10": 0.41, "optB88-vdW": 0.4, "RPBE": 0.32, "range": "0.09 eV, 24% of their mean size (0.06 eV without RPBE)", "signs": "agree"}, "rates": {"about": "By transition-state theory, at kT/h over the highest in free energy of the top and the two sides, with no tunnelling, diffusion or count of equivalent paths. Where two fragments meet, a constant is per site, and is to be multiplied by both coverages. The adsorbate's atoms vibrate harmonically on a rigid slab, with imaginary modes and those under 50 cm⁻¹ raised to that, which understates the entropy of what is loosely bound.", "°C": [200, 300, 400], "forward": {"rev-vdW-DF2_zero_point_change_to_the_top_eV": -0.03, "rev-vdW-DF2_prefactor_over_the_top_at_300_°C_per_s": "2.6e+12", "log10_rate_constant_per_s": {"rev-vdW-DF2": [8.0, 8.8, 9.4], "r²SCAN+rVV10": [7.1, 8.1, 8.7], "optB88-vdW": [7.6, 8.4, 9.1], "RPBE": [7.5, 8.4, 9.0], "range": [0.9, 0.7, 0.7], "range_without_RPBE": [0.9, 0.7, 0.7]}}, "backward": {"rev-vdW-DF2_zero_point_change_to_the_top_eV": 0.0, "rev-vdW-DF2_prefactor_over_the_top_at_300_°C_per_s": "2.2e+12", "log10_rate_constant_per_s": {"rev-vdW-DF2": [11.5, 11.7, 11.8], "r²SCAN+rVV10": [11.2, 11.4, 11.6], "optB88-vdW": [11.5, 11.6, 11.7], "RPBE": [10.6, 10.9, 11.1], "range": [0.9, 0.8, 0.7], "range_without_RPBE": [0.3, 0.3, 0.2]}}}, "in_rev-vdW-DF2": {"apart": {"SiF3*": "Si to 1 Mo", "F*": "F to 1 Si", "SiF2*": "Si to 1 Mo and 1 Si"}, "along_the_path": {"before": {"eV_against_the_top_on_the_structures_mesh": -0.44, "parting_Si2–F3_Å": 1.62, "bonded": "Si to 1 Mo"}, "top": {"eV_against_the_top_on_the_structures_mesh": 0.0, "parting_Si2–F3_Å": 2.72, "bonded": "Si to 1 Mo; F to 1 Si"}, "after": {"eV_against_the_top_on_the_structures_mesh": -0.02, "parting_Si2–F3_Å": 3.24, "bonded": "Si to 1 Mo and 1 Si; F to 1 Si"}}, "at_the_top": {"bonds_to_the_slab_Å": {"Si2–Mo(s)": [2.4], "F3–Si(s)": [1.67]}, "own_bonds_Å": {"F1–Si2": 1.6, "Si2–F4": 1.6}, "bader_charge_e": -0.85, "bader_charges_e": {"F1": -0.85, "Si2": 1.73, "F3": -0.88, "F4": -0.85}, "work_function_eV": {"clean": 4.7, "with_it": 5.13}, "d_band_centre_of_the_bonded_atoms_when_clean_eV": -0.28, "largest_move_of_a_slab_atom_Å": 0.16, "wavenumbers_cm-1": "37i 39 80 112 128 166 193 247 370 544 836 868", "structure_Å": "F1 0.00 0.00 2.55; Si2 0.92 1.09 1.82; F3 2.75 -0.93 1.78; F4 1.49 1.93 3.06; Mo(s) 1.25 1.39 -0.53; Si(s) 2.84 -0.56 0.15"}}, "run_times": ["a search for a fragment's poses with the learned potential PET-MAD (76 atoms): 341 s on 16 vCPUs (AMD EPYC).", "a search for a step's saddles with the learned potential PET-MAD (76 atoms): 749 s on 16 vCPUs (AMD EPYC).", "rev-vdW-DF2 search for a saddle and its ends in our DFT code, with the learned potential PET-MAD choosing the steps, 2 runs (76 atoms): 670 to 943 s each on 16 vCPUs (AMD EPYC).", "rev-vdW-DF2 relaxation of a slab in our DFT code (72 atoms): 31 s on 16 vCPUs (AMD EPYC).", "rev-vdW-DF2 single point on a slab in our DFT code, with a search for lower electronic states, 3 runs (72 to 76 atoms): 19 to 396 s each on 16 vCPUs (AMD EPYC).", "r²SCAN+rVV10 single point on a slab in our DFT code, with a search for lower electronic states, 2 runs (72 to 76 atoms): 95 to 178 s each on 16 vCPUs (AMD EPYC).", "optB88-vdW single point on a slab in our DFT code, with a search for lower electronic states, 2 runs (72 to 76 atoms): 30 to 60 s each on 16 vCPUs (AMD EPYC).", "RPBE single point on a slab in our DFT code, with a search for lower electronic states, 2 runs (72 to 76 atoms): 39 to 45 s each on 16 vCPUs (AMD EPYC).", "searches for saddles and their ends with a learned potential, and not DFT (76 atoms): 19 s on one shared H100.", "rev-vdW-DF2 force constants of an adsorbate by finite differences in our DFT code (76 atoms): 480 s on 16 vCPUs (AMD EPYC)."]}